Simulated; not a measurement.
{"formula": "Y2TiVO6", "space_group": "P2_1/c", "property": "magnetocrystalline anisotropy and orbital moments", "method": {"name": "r²SCAN with spin–orbit coupling, in the projected form, by second variation, without the spins' canting", "program": "dft", "known_error": "On insulators with first-row d³ or high-spin d⁵ ions in our tests, it missed the measured anisotropy by up to 0.35 meV per magnetic atom. On eight of those in the DFT code, second variation missed by up to 0.13 meV, which was half of that crystal's measured value, and gave the wrong sign for one with a tiny anisotropy. r²SCAN has no unique form for spins that can tilt. On 60 random magnets with small cells, in the DFT code but with older PAW data and coarser k-meshes, the spin–orbit part in its multicollinear form, which we trust less, differed from the projected form's by a median of 21%, and had the other sign for 6."}, "notes": ["These values belong to the calculated collinear order, which may well not be the real one, and another order would have others.", "The anisotropy is for 0 K, and includes the dipolar energy. We haven't tested the orbital moments against measurements.", "The remaining notes are on the crystal's structure and ground state.", "In our tests on oxides, the gap in r²SCAN with a U missed measured ones by 0.5 eV on average, and was about as often too wide as too narrow.", "r²SCAN+U can choose the wrong magnetic order, or give one to a crystal that really has none."], "caution": "The crystal's structure or ground state is in some doubt; see the notes after the results.", "structure": {"cell": {"a": 5.305, "b": 5.648, "c": 9.263, "beta": 124.21}, "sites": [["Y", "4e", 0.2714, 0.0692, 0.7518], ["Ti", "2a", 0, 0, 0], ["V", "2d", 0.5, 0, 0.5], ["O", "4e", 0.1234, 0.0469, 0.242], ["O", "4e", 0.2444, 0.7062, 0.0635], ["O", "4e", 0.3565, 0.1858, 0.0556]], "relaxed_in": "r²SCAN+U (U = 1.4 eV on Ti and 1 eV on V)", "starting_structure": "a calculated one from the Alexandria database"}, "values": {"anisotropy_constant_MJ_per_m3": 0.018, "anisotropy_energy_meV_per_magnetic_atom": 0.013, "easy_axis": "a", "hard_axis": "b", "direction_is_clear_of_the_known_error": false, "orbital_moments_μB": {"spins along a": {"Ti": -0.001, "V": -0.025}, "spins along [0.97 0 1]": {"Ti": -0.005, "V": -0.025}}}, "ground_state": {"method": "r²SCAN+U", "program": "dft", "energy_above_hull_meV_per_atom": 0, "magnetic_order": "antiferromagnetic"}, "notes_on_the_results": {"notes": ["In the calculated order, spins are parallel out to 5.30 Å, and opposed in all of the V–V pairs at 5.42 Å and in all at 5.47 Å. The real crystal's pattern can be another.", "Spin–orbit coupling is added to the collinear state by second variation. In r²SCAN the spin moments within atomic spheres are Ti ±0.09, V ±2.02 μB. This calculation leaves out the U, so its moments and gap differ from the ground state's. Without spin–orbit coupling, and on a rough k-mesh, the gap is about 0.6 eV.", "The easiest direction comes out as a. Spins along [0.97 0 1] cost 0.0131 meV per magnetic atom more, and along b, the hardest, 0.0159. The barrier between the first two is K = 0.0183 MJ/m³. K is less than semilocal functionals usually miss by in an insulator, so which direction is easier isn't settled.", "In meV per magnetic atom, the energy along [0.97 0 1] less that along a is made of −0.0021 from spin–orbit coupling in second variation and +0.0152 from the dipolar fields between the atoms (without a sample's shape). Half the change in each element's spin–orbit energy is Y +0.0001, Ti −0.0034, V +0.0016, O −0.0005. That splits what two elements cause together equally between them, and would add up to the first part if second order were exact.", "Orbital moments are means over a site's atoms, projected on orthogonalised (Löwdin) atomic orbitals, in second variation, and positive where parallel to the atom's spin.", "The dipolar part is summed over the spin density of the run without spin–orbit coupling. It leaves out each atom's field on itself, taking an atom to be all the points that lie nearest to it.", "In its projected form, r²SCAN sees the spin density only along the direction that is being tested, so a tilt of the spins away from that direction has no exchange field. Symmetry lets the spins cant when they lie along some of these directions. The projected form leaves out the energy of that canting, which can exceed the whole anisotropy, and reverse its sign. Second variation in the multicollinear form, which includes canting but can also give an ion a false anisotropy, above all one of spin ½, would make the whole energy along [0.97 0 1] less that along a +0.0162 meV per magnetic atom, in place of +0.0131.", "The finest k-mesh has 512 points, with a smearing of 0.05 eV. The directions are compared by their free energies at that smearing. The PAW data and the cutoff, of 594 eV, are the defaults of the DFT code.", "The remaining notes are on the crystal's structure and ground state.", "The lowest calculated mixture of competing phases rests on the fitted energy of V, with which that metal's compounds are usually off by 0.1 eV for each of its atoms, and seldom by over 0.3. Alloys and other metal-rich compounds of V are left out in r²SCAN+U, and one of them might lower the mixture."]}, "run_times": {"this_property": ["r²SCAN single point (20 atoms, 64 k-points, spin-polarised): 41 s on 4 vCPUs (Intel Xeon).", "NumPy and SciPy, dipolar sum over the spin density: 16 s on 4 vCPUs (Intel Xeon).", "r²SCAN single point with force-theorem magnetic anisotropy, continued from the converged state, 3 runs (20 atoms, 64 k-points, spin-polarised): from 94 s to 7.3 min (512-point k-mesh for the non-self-consistent bands) on 4 vCPUs (Intel Xeon), summing to 15 min.", "Together these used 63 vCPU-minutes."]}}